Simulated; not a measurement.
{"step": "CH3NCCH2* → CH2CNCH2* + H*", "face": "NiSi₂(111)", "about": "Part of a network of reactions for the thermal atomic layer deposition of NiSi2 on itself. The slab was cut from the crystal at rev-vdW-DF2's lattice (a = 5.437 Å), and is 10.9 Å thick, with its lowest 50% of atoms held and Si outermost. In rev-vdW-DF2 it had the lowest surface energy of 18 endings of 9 low-index faces that aren't polar, each in its smallest cell, at chemical potentials midway between those of the film's equilibria with its two neighbouring solids. In rev-vdW-DF2's tests of this slab with Cl, CO and an adatom, a finer k-mesh than the energies' moved an energy of adsorption by up to 0.02 eV (2.5%), a wider cell (where the site was the same) by 0.009 eV (1.1%), and more held layers by 0.01 eV (1.2%), where the percentages are of those energies' mean size.", "method": "Plane-wave PAW DFT in our DFT code. rev-vdW-DF2 made the structures and vibrations, from starts that learned potentials proposed, and r²SCAN+rVV10, optB88-vdW and RPBE are single points on those structures. optB88-vdW is close kin to rev-vdW-DF2, so their agreement shows little, and RPBE has no dispersion, so it binds large fragments too weakly. A star marks what is adsorbed. Each fragment is alone in its cell on a clean face, where a film that grows is crowded and rough. Energies are electronic, with no zero-point energy unless they say so. The slab is Ni36Si72, with its lowest 54 atoms held, in a cell of 1.15 nm² by 30 Å, with a dipole correction. Its k-mesh is 2×2 shifted for structures and 3×3 shifted for energies, which are extrapolated from a Gaussian smearing of 0.2 eV. Each energy had a search for lower electronic states. rev-vdW-DF2's also tested for a magnet, and the other methods have spin only where it found one. Wavenumbers are with the slab held still, so by the reduced mass the stretch of a bond to one of its atoms is too low, by up to about half where that atom is much the lighter. Reactants and products are each at their lowest found, and apart, from runs that aren't among those timed here. Free molecules and solids were relaxed in rev-vdW-DF2 too, in cells and meshes of their own, and each method has one cutoff for them and the slab. Atoms count as bonded within 1.22 times the sum of their covalent radii plus 0.1 Å, and hollows of different stacking aren't told apart.", "search": "The learned potential PET-MAD began 18 scans and 40 guesses with the bonds half made, and refined the lowest, which it also tried at 24 other places. Another learned potential climbed from 32 copies of the lowest tops. DFT tried 1 of the lowest paths, and a lower one may exist. Moves between sites and conformers are taken to be faster than the step. One calculator jumped between all these structures, which is the likely cause of any warning on its trajectory's energy.", "known_errors": ["Against 15 barriers of small molecules on Ru, Rh, Ir and NiAl, derived from measurements (three are those of functionals that match molecular beams, one of them RPBE), the mean absolute error was 0.41 eV (46% of the mean size) in rev-vdW-DF2, 0.50 (55%) in r²SCAN+rVV10, 0.35 (39%) in optB88-vdW and 0.16 (18%) in RPBE. On average rev-vdW-DF2 put the 7 from the gas 0.56 eV (77%) too low, the 5 splittings on the surface 0.29 eV (31%) too low and the 3 recombinations 0.28 eV (22%) too high. In rev-vdW-DF2, 29 differences between them of over 0.2 eV (0.87 on average) were 58% off, and 86% had the right sign. So rev-vdW-DF2 missed our pass mark (0.2 eV and 25%, with differences under 50% off and 85% right in sign). RPBE met it. Trends between faces are barely tested. No measured case had a halogen, a precursor or a large ligand, or was on Mo or a silicide.", "A random 162 steps were searched again on PET-MAD alone, about three times as hard and from another seed. In rev-vdW-DF2 its top was over 0.1 eV lower (about 14% of a typical barrier) in 24, and that much higher in 11. Only 10 of the lower ones were converged saddles that lead to the products, and those were at most 0.5 eV lower.", "As a test of the program alone, VASP made r²SCAN+rVV10 single points on the same structures for 1099 steps of smaller fragments without spin. Its barriers differed from our DFT code's by a mean 0.004 eV (0.6% of their mean size), and by at most 0.03."], "outcome": "The top is a saddle that was converged on DFT's forces, with a negative curvature along its mode. DFT relaxations from its two sides gave the structures before and after it. Those could stop at 0.05 eV/Å, so either may be a shelf and no true minimum.", "top_above_the_reactants_eV": {"rev-vdW-DF2": 1.15, "r²SCAN+rVV10": 1.17, "optB88-vdW": 1.16, "RPBE": 1.26, "range": "0.11 eV, 9% of their mean size (0.02 eV without RPBE)"}, "top_above_the_free_molecule_eV": {"rev-vdW-DF2": -0.98, "r²SCAN+rVV10": -1.19, "optB88-vdW": -0.94, "RPBE": 0.16, "range": "1.35 eV, 165% of their mean size (0.25 eV without RPBE)", "signs": "differ, but only by RPBE's"}, "reaction_energy_eV": {"rev-vdW-DF2": 0.72, "r²SCAN+rVV10": 0.61, "optB88-vdW": 0.71, "RPBE": 0.67, "range": "0.11 eV, 16% of their mean size (0.11 eV without RPBE)", "signs": "agree"}, "rates": {"about": "By transition-state theory, at kT/h over the highest in free energy of the top and the two sides, with no tunnelling, diffusion or count of equivalent paths. Where two fragments meet, a constant is per site, and is to be multiplied by both coverages. The adsorbate's atoms vibrate harmonically on a rigid slab, with imaginary modes and those under 50 cm⁻¹ raised to that, which understates the entropy of what is loosely bound.", "°C": [200, 300, 400], "forward": {"rev-vdW-DF2_zero_point_change_to_the_top_eV": -0.16, "rev-vdW-DF2_prefactor_over_the_top_at_300_°C_per_s": "1.7e+12", "log10_rate_constant_per_s": {"rev-vdW-DF2": [1.7, 3.6, 4.9], "r²SCAN+rVV10": [1.4, 3.3, 4.7], "optB88-vdW": [1.5, 3.4, 4.8], "RPBE": [0.5, 2.6, 4.1], "range": [1.2, 1.0, 0.8], "range_without_RPBE": [0.3, 0.3, 0.2]}}, "backward": {"rev-vdW-DF2_zero_point_change_to_the_top_eV": -0.05, "rev-vdW-DF2_prefactor_over_the_top_at_300_°C_per_s": "2.5e+12", "log10_rate_constant_per_s": {"rev-vdW-DF2": [8.4, 9.1, 9.6], "r²SCAN+rVV10": [6.9, 7.9, 8.6], "optB88-vdW": [8.1, 8.9, 9.4], "RPBE": [6.7, 7.7, 8.5], "range": [1.7, 1.4, 1.1], "range_without_RPBE": [1.5, 1.2, 1.0]}}, "from_the_gas": {"about": "Of an ideal gas that is trapped at every collision, and then either leaves or takes this step, on 15 sites a nm².", "collisions_per_site_and_s_at_10_Pa": [11000.0, 9900.0, 9100.0], "log10_chance_per_collision": {"rev-vdW-DF2": [0.0, 0.0, 0.0], "r²SCAN+rVV10": [0.0, 0.0, 0.0], "optB88-vdW": [0.0, 0.0, 0.0], "RPBE": [-7.4, -7.2, -7.1], "range": [7.4, 7.2, 7.1], "range_without_RPBE": [0.0, 0.0, 0.0]}}}, "in_rev-vdW-DF2": {"apart": {"CH3NCCH2*": "C to 1 Si; C to 1 Ni and 1 Si; N to 1 Si", "CH2CNCH2*": "C to 1 Si (×2); C to 1 Ni", "H*": "H to 1 Si"}, "along_the_path": {"before": {"eV_against_the_top_on_the_structures_mesh": -1.13, "parting_C6–H7_Å": 1.1, "bonded": "C to 1 Si; C to 1 Ni and 1 Si; N to 1 Si"}, "top": {"eV_against_the_top_on_the_structures_mesh": 0.0, "parting_C6–H7_Å": 1.76, "bonded": "C to 1 Si; C to 1 Ni and 1 Si; N to 1 Si; H to 1 Si"}, "after": {"eV_against_the_top_on_the_structures_mesh": -0.13, "parting_C6–H7_Å": 2.73, "bonded": "C to 1 Si; C to 1 Ni and 1 Si; N to 1 Si; H to 1 Si"}}, "at_the_top": {"bonds_to_the_slab_Å": {"C1–Si(s)": [1.96], "C4–Si(s)": [1.92], "C4–Ni(s)": [2.05], "N5–Si(s)": [1.89], "H7–Si(s)": [1.61]}, "own_bonds_Å": {"C1–H2": 1.1, "C1–H3": 1.1, "C1–C4": 1.52, "C4–N5": 1.46, "N5–C6": 1.32, "C6–H8": 1.09, "C6–H9": 1.09}, "bader_charge_e": -2.12, "bader_charges_e": {"C1": -0.56, "H2": 0.04, "H3": 0.03, "C4": -0.47, "N5": -1.38, "C6": 0.53, "H7": -0.46, "H8": 0.08, "H9": 0.08}, "work_function_eV": {"clean": 4.74, "with_it": 4.06}, "d_band_centre_of_the_bonded_atoms_when_clean_eV": -2.67, "largest_move_of_a_slab_atom_Å": 0.22, "wavenumbers_cm-1": "603i 169 198 243 313 368 408 480 510 549 615 650 837 864 923 1012 1067 1101 1170 1300 1363 1419 1534 2930 2995 3009 3124", "structure_Å": "C1 0.00 0.00 1.63; H2 -0.96 0.31 2.06; H3 0.79 0.11 2.39; C4 -0.04 -1.41 1.05; N5 1.07 -2.27 1.47; C6 0.94 -3.27 2.32; H7 0.50 -4.78 1.52; H8 0.04 -3.30 2.96; H9 1.84 -3.80 2.62; Si(s) 0.31 1.08 0.02; Ni(s) 0.35 -1.13 -0.94; Si(s) -1.53 -2.18 0.12; Si(s) 2.23 -2.25 -0.03; Si(s) 0.37 -5.44 0.06"}}, "notes": ["No barrier was sought between the gas and its adsorbed state."], "run_times": ["a search for a fragment's poses with the learned potential PET-MAD (117 atoms): 830 s on 16 vCPUs (AMD EPYC).", "a search for a step's saddles with the learned potential PET-MAD (117 atoms): 1,456 s on 16 vCPUs (AMD EPYC).", "rev-vdW-DF2 search for a saddle and its ends in our DFT code, with the learned potential PET-MAD choosing the steps (117 atoms): 616 s on 16 vCPUs (AMD EPYC).", "rev-vdW-DF2 relaxation of a slab in our DFT code (108 atoms): 33 s on 16 vCPUs (AMD EPYC).", "rev-vdW-DF2 single point on a slab in our DFT code, with a search for lower electronic states, 3 runs (108 to 117 atoms): 26 to 335 s each on 16 vCPUs (AMD EPYC).", "r²SCAN+rVV10 single point on a slab in our DFT code, with a search for lower electronic states, 2 runs (108 to 117 atoms): 154 to 309 s each on 16 vCPUs (AMD EPYC, Intel Xeon).", "optB88-vdW single point on a slab in our DFT code, with a search for lower electronic states, 2 runs (108 to 117 atoms): 47 to 63 s each on 16 vCPUs (AMD EPYC).", "RPBE single point on a slab in our DFT code, with a search for lower electronic states, 2 runs (108 to 117 atoms): 34 to 58 s each on 16 vCPUs (AMD EPYC).", "searches for saddles and their ends with a learned potential, and not DFT (117 atoms): 20 s on one shared H100.", "rev-vdW-DF2 force constants of an adsorbate by finite differences in our DFT code, 2 runs (117 atoms): 492 to 754 s each on 16 vCPUs (AMD EPYC, Intel Xeon)."]}